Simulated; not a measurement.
{"material": "amorphous Si₇₆B₁₈Ti₆ oxide", "family": "silicate glasses and oxynitrides", "design": {"base": "Si", "second": "B", "second_percent": 18, "third": "Ti", "third_percent": 6, "fourth": null, "fourth_percent": 0, "nitrogen": 0}, "nominal_atomic_percent": {"B": 6.19, "O": 65.64, "Si": 26.12, "Ti": 2.06}, "method": "One cell of this glass, which learned potentials quenched from the melt and DFT then relaxed. One cell's values scatter about the glass's. Springs kept the hot anions from pairing. So fast a quench leaves more disorder than a real glass has, and the composition may really crystallise or unmix. VASP then calculated the cells in r²SCAN+rVV10 at one k-point, without spin. A cell counts as relaxed if no force is over 0.15 eV/Å. A learned potential proposes how the ions follow a strain or a field, and directions in which it slides are pinned. That can leave one cell's modulus a fifth too high. The moduli are Voigt's averages, an upper bound. Neighbours are counted within 1.32 times the cation's usual distance to its three nearest anions, and their means are over the cations. The mean bond length averages each kind of bond's median. The formation energy is from the elements' crystals and molecules, whose runs had their own cutoff and k-meshes, with no correction. The electrons' responses are plain r²SCAN's. The spectrum is of independent electrons on a finer mesh, with the empty bands raised by HSE06's shift. Tauc's line is fitted where α is 30,000 to 100,000 per cm, and no gap is given where it ends well below the cells' lowest transitions. The index is at 633 nm, from ε∞ in a finite field, with that spectrum's dispersion.", "check_against_measurements": {"summary": "Against measurements on dense films and bulk glasses of oxides and oxynitrides, this method's mean error, and its root-mean-square error in a change, were: density 1% low and 5% (45 cases); Young's modulus 18% low and 21% (29 cases); index 1% high and 3% (34 cases); dielectric constant κ 3% low and 37% (76 cases); Tauc gap 13% low and 23% (31 cases, and 1 with no value). Over amorphous materials of all sorts, they were 1% high and 2% for 50 bond lengths, and 1% high and 13% for 53 coordination numbers. No formation energy or thermal conductivity was compared.", "properties": {"density": {"bar": "met", "least_change_taken_as_resolved": "12%"}, "Young's modulus": {"bar": "missed, with an error in a change of 21% (23% among films), against a bar of 11% and 64% for predicting no change", "least_change_taken_as_resolved": "26%"}, "refractive index": {"bar": "missed, with an error in a change of 4.1% among films, against a bar of 3.5% and 19% for predicting no change", "least_change_taken_as_resolved": "7%"}, "dielectric constant κ": {"bar": "missed, with an error in a change of 37% (45% among films), against a bar of 15% and 90% for predicting no change", "least_change_taken_as_resolved": "57%"}, "Tauc gap": {"bar": "missed, with an error in a change of 23%, against a bar of 9% and 39% for predicting no change", "least_change_taken_as_resolved": "26%"}, "mean bond length": {"bar": "missed, with an error in a change of 2.7% among films, against a bar of 2% and 22% for predicting no change", "least_change_taken_as_resolved": "4%"}, "mean coordination number": {"bar": "missed, with an error in a change of 13% (15% among films), against a bar of 10% and 69% for predicting no change", "least_change_taken_as_resolved": "17%"}}}, "caution": "Some of these results are doubtful; see the notes after them.", "atoms_in_the_cell": {"B": 6, "O": 65, "Si": 26, "Ti": 2}, "density_g_per_cm3": 2.334, "youngs_modulus_gpa": 61.522, "mean_coordination": 3.882, "mean_bond_length_angstrom": 1.604, "formation_energy_ev_per_atom": -2.905, "bulk_modulus_gpa": 41.126, "shear_modulus_gpa": 24.596, "failures": [], "structure_from_the_learned_potential": {"cubic_cell_side_angstrom": 11.107, "positions_angstrom": {"B": [[8.469, 5.182, 3.249], [6.401, 10.275, 6.293], [6.226, 3.604, 6.817], [5.056, 8.487, 7.367], [10.822, 5.088, 4.267], [6.222, 9.762, 4.099]], "O": [[7.828, 3.987, 3.321], [1.018, 9.847, 5.257], [5.367, 9.388, 6.399], [3.824, 10.473, 10.592], [6.218, 3.311, 1.057], [0.455, 6.814, 10.244], [10.573, 2.13, 10.497], [11.045, 9.777, 7.616], [9.432, 8.337, 3.558], [0.892, 0.094, 9.891], [4.828, 8.86, 8.658], [3.71, 4.952, 6.298], [5.082, 10.243, 3.554], [3.225, 8.707, 4.517], [6.352, 3.726, 5.471], [6.231, 2.406, 7.462], [8.052, 1.878, 4.818], [8.799, 0.385, 9.177], [6.73, 8.546, 3.763], [2.094, 2.885, 5.736], [3.817, 8.472, 1.983], [9.534, 4.272, 9.259], [6.038, 4.786, 7.497], [5.714, 7.848, 0.233], [5.817, 0.754, 9.832], [7.68, 9.416, 10.247], [0.095, 10.086, 2.717], [1.682, 7.357, 6.209], [3.66, 3.664, 1.999], [8.97, 6.791, 9.647], [7.742, 6.307, 3.015], [5.717, 2.372, 3.338], [6.069, 10.359, 0.905], [6.949, 10.834, 7.385], [0.902, 7.775, 3.754], [0.99, 1.409, 3.82], [9.943, 0.247, 5.72], [10.518, 2.73, 5.464], [9.852, 10.838, 0.284], [7.424, 5.023, 10.703], [4.535, 1.347, 1.094], [10.759, 7.024, 7.777], [3.209, 7.981, 10.571], [10.754, 5.818, 5.423], [6.87, 10.521, 5.046], [2.766, 4.134, 10.681], [1.447, 5.45, 1.322], [2.638, 10.699, 2.824], [10.156, 9.009, 9.666], [0.751, 4.218, 3.961], [7.625, 2.595, 9.91], [1.267, 4.935, 7.264], [7.928, 8.471, 1.482], [2.371, 9.57, 8.57], [3.079, 3.26, 8.207], [10.949, 7.642, 1.479], [1.203, 0.589, 7.21], [9.951, 5.359, 0.54], [5.191, 3.601, 9.857], [4.004, 6.015, 1.033], [3.962, 5.642, 8.815], [8.911, 2.131, 7.383], [0.922, 0.95, 1.282], [5.022, 7.198, 6.945], [9.826, 5.236, 3.359]], "Si": [[1.124, 10.577, 8.447], [3.74, 4.139, 9.41], [8.962, 5.35, 10.344], [0.185, 10.718, 6.311], [6.977, 2.948, 4.211], [0.198, 6.283, 0.665], [3.56, 9.223, 9.595], [4.989, 2.681, 1.906], [9.102, 10.167, 10.092], [1.156, 0.216, 2.708], [0.847, 2.77, 4.7], [0.006, 0.726, 11.092], [10.882, 8.498, 2.846], [10.402, 7.464, 9.286], [3.688, 9.526, 3.192], [4.704, 5.696, 7.36], [6.828, 8.999, 0.44], [5.071, 0.221, 0.061], [9.297, 1.742, 5.843], [2.516, 3.977, 6.846], [7.984, 7.902, 2.99], [4.183, 7.576, 0.699], [1.723, 8.404, 4.99], [0.559, 6.27, 6.687], [6.584, 3.652, 10.644], [2.931, 4.801, 1.045]], "Ti": [[9.358, 2.492, 9.202], [7.001, 1.109, 8.508]]}}, "structure_relaxed_by_dft": {"cubic_cell_side_angstrom": 11.117, "positions_angstrom": {"B": [[8.464, 5.193, 3.259], [6.434, 10.286, 6.292], [6.231, 3.598, 6.839], [5.072, 8.498, 7.375], [10.834, 5.09, 4.274], [6.234, 9.79, 4.09]], "O": [[7.803, 4.01, 3.352], [1.017, 9.851, 5.272], [5.424, 9.367, 6.39], [3.816, 10.489, 10.595], [6.233, 3.291, 1.052], [0.452, 6.816, 10.253], [10.579, 2.145, 10.517], [11.026, 9.788, 7.626], [9.44, 8.35, 3.545], [0.87, 0.094, 9.898], [4.817, 8.908, 8.652], [3.719, 4.947, 6.318], [5.079, 10.255, 3.553], [3.227, 8.714, 4.516], [6.324, 3.701, 5.489], [6.252, 2.404, 7.497], [8.063, 1.895, 4.83], [8.813, 0.398, 9.187], [6.752, 8.579, 3.743], [2.091, 2.893, 5.745], [3.831, 8.472, 1.98], [9.54, 4.29, 9.268], [6.056, 4.792, 7.51], [5.717, 7.856, 0.21], [5.828, 0.759, 9.854], [7.68, 9.437, 10.237], [0.097, 10.097, 2.723], [1.686, 7.365, 6.22], [3.673, 3.668, 2.002], [8.973, 6.806, 9.663], [7.752, 6.325, 2.995], [5.724, 2.36, 3.338], [6.066, 10.357, 0.9], [6.979, 10.839, 7.39], [0.899, 7.785, 3.763], [1.003, 1.409, 3.821], [9.951, 0.255, 5.718], [10.534, 2.734, 5.459], [9.848, 10.854, 0.29], [7.428, 5.024, 10.715], [4.535, 1.343, 1.096], [10.769, 7.028, 7.791], [3.208, 7.993, 10.575], [10.779, 5.817, 5.436], [6.878, 10.557, 5.038], [2.77, 4.119, 10.7], [1.452, 5.455, 1.319], [2.639, 10.695, 2.811], [10.166, 9.02, 9.684], [0.755, 4.22, 3.953], [7.651, 2.594, 9.918], [1.279, 4.943, 7.285], [7.94, 8.479, 1.456], [2.344, 9.571, 8.583], [3.08, 3.251, 8.221], [10.971, 7.653, 1.479], [1.187, 0.589, 7.218], [9.954, 5.373, 0.547], [5.201, 3.594, 9.866], [4.007, 6.016, 1.016], [3.967, 5.631, 8.837], [8.937, 2.14, 7.394], [0.922, 0.948, 1.279], [5.014, 7.201, 6.979], [9.822, 5.236, 3.384]], "Si": [[1.104, 10.585, 8.455], [3.745, 4.125, 9.428], [8.964, 5.362, 10.36], [0.171, 10.723, 6.318], [6.968, 2.947, 4.223], [0.2, 6.288, 0.667], [3.549, 9.239, 9.598], [4.998, 2.677, 1.907], [9.108, 10.184, 10.098], [1.161, 0.216, 2.706], [0.854, 2.775, 4.698], [11.111, 0.732, 11.105], [10.895, 8.508, 2.846], [10.409, 7.474, 9.298], [3.693, 9.528, 3.188], [4.712, 5.695, 7.382], [6.834, 9.005, 0.42], [5.068, 0.218, 0.061], [9.309, 1.752, 5.848], [2.521, 3.976, 6.862], [7.993, 7.918, 2.969], [4.187, 7.579, 0.687], [1.727, 8.41, 4.999], [0.564, 6.275, 6.703], [6.598, 3.642, 10.649], [2.934, 4.8, 1.048]], "Ti": [[9.39, 2.514, 9.207], [7.01, 1.097, 8.525]]}}, "notes_on_the_results": {"known_limit": "Over the 6 cells of amorphous Si₇₆B₁₈Ti₆ oxide, 2 of the 36 B atoms have only two neighbours. The learned potential's fast quench often leaves such atoms, so boron's coordination here, and the properties that depend on it, needn't be a real glass's."}, "run_times": ["melt and quench on the learned potential PET-MAD-S 1.6 (with VASP's single points, to correct its pressure), 6 runs (99 atoms): 7,109 to 9,586 s each on 4 vCPUs (AMD EPYC).", "r²SCAN+rVV10 relaxation in VASP, 6 runs (99 atoms): 323 to 1,065 s each on 16 vCPUs (AMD EPYC, Intel Xeon).", "r²SCAN response to a field in VASP, 4 runs (99 atoms): 1,176 to 2,073 s each on 16 vCPUs (AMD EPYC, Intel Xeon).", "r²SCAN response to a field in VASP (again, by damped steps, as the Born charges had missed their sum rule), 3 runs (99 atoms): 1,811 to 2,762 s each on 16 vCPUs (AMD EPYC).", "r²SCAN+rVV10 force constants in VASP, 4 runs (99 atoms): 562 to 1,006 s each on 16 vCPUs (AMD EPYC).", "r²SCAN+rVV10 elastic constants in VASP, 6 runs (99 atoms): 1,073 to 1,368 s each on 16 vCPUs (AMD EPYC, Intel Xeon).", "HSE06 levels in VASP, 4 runs (99 atoms): 119 to 188 s each on 16 vCPUs (AMD EPYC).", "r²SCAN optical spectrum in VASP, 4 runs (99 atoms): 424 to 794 s each on 16 vCPUs (AMD EPYC, Intel Xeon)."]}